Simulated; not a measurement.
{"formula": "CaCoIrSi2", "space_group": "I-4m2", "property": "electron–phonon coupling and superconductivity", "method": {"name": "Harmonic phonons and their coupling to the electrons by linear response in PBEsol, with spin–orbit coupling, and then the isotropic Eliashberg equations, with an assumed μ* of 0.13, the conventional value (arXiv:cond-mat/9604124), which we take at the phonons' root mean square energy", "program": "dft", "known_error": "In our tests on 11 heavy superconductors it gave 0.4 to 3.4 times the measured transition temperatures, and typically 0.8 times."}, "notes": ["The mesh of phonons stands for a supercell 11 Å wide. The electrons' smearing of 0.4 eV, with which the phonons were calculated, can hide a weak charge-density wave. For the sums over the Fermi surface, the phonons and their coupling were interpolated onto a much denser mesh.", "A transition temperature of zero means that none was found down to 0.1 K.", "It's in PBEsol since we don't run r²SCAN's linear response with spin–orbit coupling."], "caution": "Some of these results are doubtful; see the notes after them.", "structure": {"cell": {"a": 3.979, "c": 9.986}, "sites": [["Ca", "2a", 0, 0, 0], ["Co", "2c", 0, 0.5, 0.25], ["Ir", "2d", 0, 0.5, 0.75], ["Si", "4e", 0, 0, 0.3717]], "relaxed_in": "r²SCAN", "starting_structure": "a calculated one from the Open Quantum Materials Database"}, "values": {"electron_phonon_coupling_lambda": 0.2, "lambda_by_the_element_that_moves": {"Ca": 0.04, "Co": 0.04, "Ir": 0.06, "Si": 0.07}, "three_lowest_branches_share_of_lambda_percent": 33, "most_strongly_coupled_share_of_the_zone_that_gives_half_of_lambda_percent": 44, "superconducting_temperature_K": 0.0, "superconducting_temperature_at_other_mu_star_K": {"0.10": 0, "0.16": 0}, "superconducting_temperature_anisotropic_K": 0.0, "sommerfeld_coefficient_with_phonon_enhancement_mJ_per_K2_per_mol_of_formula_units": 4.7, "states_of_both_spins_at_fermi_level_per_eV_per_atom": 0.33, "plasma_energy_eV": 4.1, "root_mean_square_fermi_speed_1e6_m_per_s": 0.55, "coupling_weighted_logarithmic_mean_phonon_energy_meV": 24, "coupling_weighted_root_mean_square_phonon_energy_meV": 30, "lambda_times_mean_square_phonon_energy_meV2": 180, "phonon_energy_below_which_half_of_lambda_lies_meV": 24, "highest_phonon_energy_meV": 56}, "ground_state": {"method": "r²SCAN", "program": "dft", "energy_above_hull_meV_per_atom": 0, "magnetic_order": "none"}, "notes_on_the_results": {"notes": ["The values aren't for the structure given, but for the one to which it relaxes again in PBEsol without spin–orbit coupling, where its volume is 1.6% smaller.", "With an eighth of the points on the mesh for the Fermi surface, λ comes out within 1%. The full mesh's density of states is within 3% of the converged one. The phonons' own mesh wasn't refined. At q = (0.5, 0, 0.5) in the reciprocal axes of the cell that is given, where a distortion would double the primitive cell, the phonons are merely interpolated, so an instability there could be missed."]}, "run_times": {"this_property": ["PBEsol single point, 2 runs (5 atoms): 6 s (128 k-points) and 23 s (1,125 k-points) on 4 vCPUs (Intel Xeon).", "PBEsol relaxation (5 atoms, 512 k-points, 5 steps): 8 s on 4 vCPUs (Intel Xeon).", "PBEsol+SOC DFPT electron–phonon coupling with its ground state, Boltzmann resistivity and Eliashberg equations (5 atoms, 432 k-points, 16-point q-mesh, 8,192-point fine k- and q-mesh): 1.8 h on 60 vCPUs (Intel Xeon).", "Together these used 108 vCPU-hours."]}}